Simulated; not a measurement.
{"formula": "C19H14O2", "space_group": "P-1", "property": "relaxed structure and formation energy", "method": {"name": "r²SCAN+rVV10", "program": "dft", "known_error": "On molecular and organic crystals with hydrogen in our tests, none with a Hubbard U, it put 14 formation energies 0.1 eV per atom below their measured enthalpies, and made volumes 5% too small, on average. Its competing phases and elements may have used any of our builds. Put on one zero, their energies agreed within 0.13 meV per atom in nine of ten, but about one magnetic run in fifty ended in another state."}, "notes": ["The hull is built from a list of measured and predicted phases of these elements, in the same method. Most of those were relaxed by a learned potential and then loosely by DFT, which in a few left the potential's cell as it was.", "The formation energy leaves out zero-point energy, which matters with so much hydrogen.", "The cohesive energy is relative to free atoms, and not to free molecules.", "An organic compound can lie far above the hull and still keep, since its bonds change only over high barriers.", "The groups are judged by their atoms' distances, and leave out bonds to metals.", "A label such as C1 counts that element's sites, in the structure's order.", "The formation energy is relative to graphite, H₂ molecules and O₂ molecules.", "Our list of phases has no other structure of this formula, so none was compared.", "In a crystal of molecules, the gap in r²SCAN+rVV10 was typically 35 to 45% narrower than by G₀W₀ in our tests."], "structure": {"cell": {"a": 8.564, "b": 8.692, "c": 10.087, "alpha": 82.07, "beta": 72.11, "gamma": 66.39}, "sites": [["C", "2i", 0.023, 0.2528, 0.2929], ["C", "2i", 0.0551, 0.3825, 0.3303], ["C", "2i", 0.0683, 0.1446, 0.7804], ["C", "2i", 0.1093, 0.1462, 0.6361], ["C", "2i", 0.1612, 0.1229, 0.2109], ["C", "2i", 0.1769, 0.0176, 0.85], ["C", "2i", 0.2268, 0.3807, 0.2867], ["C", "2i", 0.2605, 0.0206, 0.5606], ["C", "2i", 0.291, 0.3978, 0.8361], ["C", "2i", 0.2979, 0.5428, 0.872], ["C", "2i", 0.3269, 0.8906, 0.7749], ["C", "2i", 0.3299, 0.1256, 0.1655], ["C", "2i", 0.3683, 0.8932, 0.6297], ["C", "2i", 0.3659, 0.2545, 0.2021], ["C", "2i", 0.4063, 0.5309, 0.2774], ["C", "2i", 0.4121, 0.6758, 0.3165], ["C", "2i", 0.4358, 0.2896, 0.7394], ["C", "2i", 0.4475, 0.7478, 0.8475], ["C", "2i", 0.4483, 0.5822, 0.8148], ["H", "2i", 0.0509, 0.7589, 0.1606], ["H", "2i", 0.0503, 0.5151, 0.6063], ["H", "2i", 0.024, 0.2441, 0.5825], ["H", "2i", 0.1098, 0.7477, 0.6721], ["H", "2i", 0.138, 0.0193, 0.1839], ["H", "2i", 0.1455, 0.0168, 0.9623], ["H", "2i", 0.1731, 0.3695, 0.8814], ["H", "2i", 0.1846, 0.6303, 0.9441], ["H", "2i", 0.2933, 0.0232, 0.4478], ["H", "2i", 0.2957, 0.7601, 0.3886], ["H", "2i", 0.4377, 0.0246, 0.1023], ["H", "2i", 0.43, 0.1771, 0.7098], ["H", "2i", 0.4599, 0.6982, 0.0391], ["H", "2i", 0.4857, 0.7953, 0.5703], ["O", "2i", 0.2496, 0.5086, 0.3345], ["O", "2i", 0.3757, 0.779, 0.9934]], "relaxed_in": "r²SCAN+rVV10", "before_relaxation": {"source": "a measured one from the Crystallography Open Database", "space_group": "P-1", "cell": {"a": 8.712, "b": 8.928, "c": 10.351, "alpha": 81.58, "beta": 71.43, "gamma": 66.61}, "sites": [["C", "2i", 0.0321, 0.2526, 0.2935], ["C", "2i", 0.0634, 0.3766, 0.3308], ["C", "2i", 0.0779, 0.1334, 0.784], ["C", "2i", 0.1154, 0.1364, 0.6448], ["C", "2i", 0.1656, 0.13, 0.2127], ["C", "2i", 0.1844, 0.0092, 0.8496], ["C", "2i", 0.232, 0.3759, 0.2867], ["C", "2i", 0.2588, 0.0161, 0.5702], ["C", "2i", 0.2962, 0.4036, 0.8344], ["C", "2i", 0.3013, 0.545, 0.8686], ["C", "2i", 0.3283, 0.8863, 0.7761], ["C", "2i", 0.3306, 0.1319, 0.1686], ["C", "2i", 0.3648, 0.891, 0.6352], ["C", "2i", 0.3674, 0.2562, 0.2044], ["C", "2i", 0.409, 0.5246, 0.275], ["C", "2i", 0.4139, 0.6664, 0.3112], ["C", "2i", 0.4378, 0.3002, 0.743], ["C", "2i", 0.4484, 0.7456, 0.8445], ["C", "2i", 0.4489, 0.5843, 0.813], ["H", "2i", 0.0194, 0.7848, 0.1654], ["H", "2i", 0.027, 0.54, 0.6151], ["H", "2i", 0.0435, 0.2201, 0.6012], ["H", "2i", 0.08, 0.7484, 0.677], ["H", "2i", 0.144, 0.046, 0.188], ["H", "2i", 0.1585, 0.0085, 0.944], ["H", "2i", 0.1968, 0.3788, 0.8732], ["H", "2i", 0.2042, 0.6152, 0.93], ["H", "2i", 0.2847, 0.0184, 0.4757], ["H", "2i", 0.317, 0.7378, 0.3717], ["H", "2i", 0.42, 0.0488, 0.1135], ["H", "2i", 0.4332, 0.2067, 0.7178], ["H", "2i", 0.4462, 0.711, 0.0274], ["H", "2i", 0.4616, 0.8092, 0.5841], ["O", "2i", 0.2536, 0.5023, 0.333], ["O", "2i", 0.3773, 0.7732, 0.9882]]}}, "values": {"formation_energy_eV_per_atom": -0.08, "energy_above_hull_meV_per_atom": 195, "cohesive_energy_eV_per_atom": 5.36, "band_gap_eV": 3.5, "gap_is_direct": false, "least_direct_gap_eV": 3.59, "density_g_per_cm3": 1.39, "volume_Å3_per_atom": 9.35, "magnetic_order": "none", "covalent_groups_of_non_metals_per_formula_unit": {"C19H14O2": 1}, "dimensions_of_bonding": 0, "is_polar": false, "nearest_neighbours_Å": {"H–O": 0.97, "C–H": 1.08, "C–O": 1.37, "C–C": 1.38}, "neighbours": {"C1, C2, C3, C4, C5, C6, C8, C9, C10, C12, C13, C16 and C17": "1 H at 1.08 to 1.09 Å and 2 C at 1.38 to 1.40 Å (C–C–C 119 to 121°)", "C7 and C15": "1 O at 1.37 Å and 2 C at 1.39 Å", "C11, C14 and C19": "3 C at 1.39 to 1.53 Å", "C18": "1 O at 1.43 Å and 3 C (1 at 1.51, 1 at 1.52 and 1 at 1.53 Å)", "H1, H2, H3, H4, H5, H6, H7, H8, H9, H10, H11, H12 and H14": "1 C at 1.08 to 1.09 Å", "H13": "1 O at 0.97 Å", "O1": "2 C at 1.37 Å (119° apart)", "O2": "1 H at 0.97 Å and 1 C at 1.43 Å"}, "lowest_mixture_of_other_formulas": [{"formula": "C", "share_of_atoms": 0.471}, {"formula": "CH4", "space_group": "I-43m", "share_of_atoms": 0.357, "formation_energy_eV_per_atom": -0.258, "structure_is_from": "the Materials Project"}, {"formula": "H2O", "space_group": "R-3", "share_of_atoms": 0.171, "formation_energy_eV_per_atom": -1.067, "structure_is_from": "the Materials Project"}], "energy_above_that_mixture_meV_per_atom": 195}, "measured": ["Measured at an unlisted temperature: a = 8.712 Å, b = 8.928 Å, c = 10.351 Å, α = 81.58°, β = 71.43° and γ = 66.61° (Marsh, Acta Crystallographica B, 2009; COD 2104570). The relaxed volume is 6.5% smaller. In the measured cell, the relaxed fractional coordinates put every atom but H within 0.13 Å of its measured place, and every H within 0.31 Å. A measured place of H is often rough, above all where it was found with X-rays, which hardly see H and put it too near the atom that it is bonded to."], "notes_on_the_results": {"notes": ["DFT reaches this structure both by itself and after a learned potential has taken the relaxation's first steps. No distortion of lower symmetry was looked for, except any that an order of spins or orbitals brings, so the crystal may be unstable against one.", "Its volume ends 7% smaller than in the measured structure from which it began. The calculation leaves out thermal and zero-point expansion.", "The strongest bonds, judged by their lengths, form separate C₁₉H₁₄O₂ groups, and the shortest contact between those is H–H at 2.03 Å. Between atoms other than H it is C–O at 3.29 Å.", "No moments survive from a start with parallel spins.", "The band gap is indirect, from a point near k = (0.34, 0.33, −0.32) to the zone-boundary point k = (0, 0, 0.5). At their nearest, the two edges' k-points lie 0.29 Å⁻¹ apart. The least direct gap lies at a point near k = (0.09, 0.1, −0.45). Here k is in the reciprocal axes of the conventional cell."]}, "run_times": {"relaxation_and_ground_state": ["The learned potential PET-MAD, first guess at the structure, which DFT may not use (70 atoms): 77 s on 4 vCPUs (AMD EPYC).", "r²SCAN+rVV10 single point, 2 runs (70 atoms, 18 k-points, spin-polarised): 12 to 27 s each on 16 vCPUs.", "r²SCAN+rVV10 relaxation, 5 runs (70 atoms): from 8 s (18 k-points, 2 steps) to 65 s (18 k-points, 14 steps) on 16 vCPUs, summing to 2.5 min.", "r²SCAN+rVV10 single point with band energies, 3 runs (70 atoms, 18 k-points): from 19 s (bands at 22 k-points) to 33 s (bands at 66 k-points) on 16 vCPUs (Intel Xeon), summing to 75 s.", "Together these used 76 vCPU-minutes."]}}